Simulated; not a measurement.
{"film": "amorphous In–Ga oxide (In:Ga = 1:2)", "defect": "one H in an oxygen vacancy", "method": "Plane-wave PAW DFT in VASP 6.6.1, with the potentials In_d, Ga_d_GW, Zn, O and H, at 450 eV, in a periodic amorphous cell of about 72 metal atoms, made self-consistent at the one k-point (¼, ¼, ¼). Each run begins with a rough one in PBEsol, which in a charged cell gives a BRMIX warning, as it starts from neutral atoms. Every run is a single point at a structure that r²SCAN relaxed in our DFT code, in a cell that a learned potential had quenched. A defect's structure is a minimum from a search about one site. It needn't be the lowest there, nor its charge the stable one. The cell has one defect for about 100 O, and a uniform background cancels any charge. Its O are matched to the perfect film's by the least movement, which also names any vacant site, and a distance from the defect is from the nearest of that site and its H. r²SCAN and LAK are meta-GGAs, and HSE06 is a screened hybrid. A quadrupole coupling, as NMR sees it, is C_Q = eQV_zz/h, where V_zz is the largest principal value in size of the electric field gradient at the nucleus, with the atoms at rest and no spin. η is that tensor's asymmetry, from 0 to 1, and near 1 the sign of C_Q means little. Q is 2.85783 for ²H, −25.58 for ¹⁷O, 772 for ¹¹⁵In, 107 for ⁷¹Ga and 122 for ⁶⁷Zn, in mb (Pyykkö, Mol. Phys. 116, 1328, 2018), the last good to 8%. The cores are frozen, so their polarisation is left out. The atoms described are any H, any hydroxyl's O, the nearest metal to any H on metal and, where electrons are trapped, the nearby metal or pair of metals whose spheres gain most s electrons in r²SCAN. Beside an H, those must also match the metals that hold the electrons in our DFT code. If that leaves no O or no metal, the most changed one is added, which is that within 4 Å whose 1s level the defect moves most, up or down. In, Ga and Zn count as bonded to O within 2.65, 2.35 and 2.5 Å, and to H within 2.45, 2.2 and 2.25, and H to O within 1.3.", "film's_making": "The film is modelled by 8 cubic, periodic and stoichiometric cells of 180 atoms, with no surface and no hydrogen of their own. A learned potential cooled each from a melt, at 10 K/ps from 1,900 to 700 K, at no pressure. r²SCAN relaxed the cells to zero pressure, though a cube keeps a shear stress of about 1 GPa, and aged them: it put a vacancy (neutral, and +2) or a proton at each O, or a hydride beside each metal atom, relaxed, undid that and relaxed again, and kept any form that was over 0.04 eV lower with no O–O or metal–metal bond. A wider search can still find lower ones. A sputtered or ALD film isn't made so, and its structure may differ.", "known_errors": "Against PySCF's r²SCAN with all electrons in 11 small molecules, the gradients at In, Ga and Zn were on average 10 to 12% too small with the usual potentials, and 2 to 4% with semicore ones, which free the next s and p shells. With either they were about 4% too small at O, and 3% too large at H. In four cells of amorphous InGaZnO₄, semicore potentials raised In's by 10%, Ga's by 9% and Zn's by 4%. No value here is corrected for that. In five defects' cells with the usual potentials, a cutoff of 600 eV or four k-points moved an element's in r²SCAN by under 1% on average. No larger cell was tried, and no second code has repeated a film.", "lab_check": "Against seven measured couplings of Zn, Ga and O in crystalline oxides and hydroxides, r²SCAN's median miss was 20%, which misses our bar of 15%, LAK's 20% and HSE06's 18%. r²SCAN's were 20 to 26% too small at three Ga, 43% at the one Zn, and up to 17% too large at three O. With semicore potentials, which we tried afterwards, its median miss was 18%. We found none at In or H, or in a film.", "series": "Quadrupole couplings: single H atoms in oxygen vacancies in amorphous In–Ga oxide (In:Ga = 1:2)", "cell": {"name": "cell 4, site 120", "atoms_with_no_defect": "In24 Ga48 O108", "side_Å": 13.1, "film's_density_g/cm³": 5.82}, "charge": "+1", "hydrogen_is": "H on metal", "metals_about_the_vacant_site_in_the_perfect_film": "InGa3", "atoms_within_4_Å_of_the_defect_or_described_below,_by_their_numbers_in_this_cell,_xyz_in_Å": "the vacant site: 2.98 -1.22 -1.01; H 179: 0.00 0.00 0.00; Ga 32: 0.26 1.15 0.95; O 83: 4.31 -0.37 -1.40; O 165: 1.40 -0.79 -1.36; Ga 57: 2.76 0.50 -1.41; O 175: 2.99 -3.03 -0.27; Ga 28: 4.63 -1.89 -0.12; Ga 48: 1.24 -2.40 -0.44; O 77: -1.43 0.99 1.92; O 168: -0.72 2.64 0.16; In 5: 4.60 -1.45 -3.21; O 86: 1.66 -1.29 1.79; Ga 37: 0.48 0.05 -2.79; O 137: 4.52 -0.80 1.42; O 149: 5.53 -2.52 -1.63; Ga 39: -2.41 1.66 0.33; O 152: -0.71 1.43 -2.57; O 103: -2.97 0.12 -0.68; O 142: 2.37 1.95 -0.44; O 162: -0.08 -3.03 0.73; O 143: 2.77 -1.97 -4.05; O 130: 1.42 1.72 2.21; O 124: 2.04 0.98 -3.13; O 151: 0.63 -3.26 -2.05; Ga 49: 0.46 -2.50 2.43; Ga 63: -2.49 0.88 -2.34; Ga 30: 1.62 -3.30 -3.67; Ga 69: 3.39 -4.83 -0.49; Ga 52: -1.49 -0.11 3.36; O 92: -0.70 -1.19 -3.42; Ga 26: 3.25 -1.20 2.70; O 148: -2.15 -2.97 -0.94; Ga 51: -1.10 -2.75 -2.44; O 177: 5.62 -3.40 0.74; O 133: -1.05 -1.88 3.34", "nuclei": [{"nucleus": "²H of atom 179", "is": "an H on metal", "neighbours_(and_how_many_O_each_metal_has)": "Ga at 1.51 Å (3 O); nearest O at 2.10 and 2.59 Å", "C_Q_MHz": {"r²SCAN": 0.09, "LAK": 0.093, "HSE06": 0.09}, "η": {"r²SCAN": 0.04, "LAK": 0.04, "HSE06": 0.05}}, {"nucleus": "¹⁷O of atom 175", "is": "the most changed O within 4 Å", "neighbours_(and_how_many_O_each_metal_has)": "Ga at 1.85 Å (4 O), Ga at 1.87 Å (4 O), Ga at 2.01 Å (5 O)", "from_the_defect_Å": 1.96, "in_the_perfect_film": "Ga at 1.81 Å (4 O), Ga at 1.93 Å (5 O), Ga at 1.97 Å (6 O)", "moved_from_there_Å": 0.57, "in_the_perfect_film_in_r²SCAN": {"C_Q_MHz": 5.34, "η": 0.51}, "C_Q_MHz": {"r²SCAN": 6.32, "LAK": 5.93, "HSE06": 6.56}, "η": {"r²SCAN": 0.21, "LAK": 0.21, "HSE06": 0.21}}, {"nucleus": "⁷¹Ga of atom 32", "is": "the nearest metal to an H on metal", "neighbours": "O at 1.81, 1.95 and 1.96 Å; H at 1.51 Å; nearest metal Ga at 2.79 Å", "from_the_defect_Å": 1.51, "in_the_perfect_film": "O at 1.82, 1.87, 1.92 and 1.99 Å; nearest metal Ga at 2.87 Å", "moved_from_there_Å": 0.41, "in_the_perfect_film_in_r²SCAN": {"C_Q_MHz": -28.1, "η": 0.53}, "C_Q_MHz": {"r²SCAN": -45.6, "LAK": -45.9, "HSE06": -47.0}, "η": {"r²SCAN": 0.5, "LAK": 0.5, "HSE06": 0.5}}], "other_atoms_within_4_Å": {"columns": "the atom (and its neighbours), its distance from the defect in Å, C_Q in MHz in the perfect film in r²SCAN, the same here in r²SCAN, LAK and HSE06, and η here in r²SCAN", "rows": ["O 83 (InGa2, was In2Ga) 1.63 4.99 3.51 3.24 3.68 0.50", "O 165 (Ga3) 1.68 6.06 6.67 6.41 6.82 0.45", "Ga 57 (4 O) 1.78 -23.3 29.2 29.3 30.1 0.88", "Ga 28 (5 O) 1.99 -13.9 -25.1 -25.3 -26.1 0.97", "Ga 48 (4 O, was 6 O) 2.18 12.0 16.4 16.7 16.9 0.67", "O 77 (Ga3) 2.59 5.37 -4.31 -4.03 -4.49 0.93", "O 168 (In2Ga2) 2.74 1.99 -2.10 -2.01 -2.16 0.83", "In 5 (5 O) 2.74 -187 248 245 263 0.45", "O 86 (Ga2, was Ga3) 2.77 4.08 4.40 4.15 4.54 0.62", "Ga 37 (4 O) 2.83 11.9 29.4 29.4 30.4 0.48", "O 137 (InGa2) 2.91 5.91 6.26 5.85 6.52 0.25", "O 149 (InGa2) 2.93 4.48 4.44 4.10 4.66 0.29", "Ga 39 (5 O) 2.95 15.2 11.2 11.2 11.6 0.46", "O 152 (InGa2) 3.03 4.85 5.23 4.88 5.45 0.28", "O 103 (Ga3) 3.05 5.02 5.32 5.05 5.41 0.30", "O 142 (In2Ga) 3.10 3.28 3.71 3.46 3.92 0.47", "O 162 (Ga3) 3.12 5.77 5.54 5.05 5.80 0.81", "O 143 (InGa) 3.13 -5.85 -6.60 -6.22 -6.87 0.51", "O 130 (InGa2) 3.14 5.79 5.44 5.15 5.65 0.20", "O 124 (InGa2) 3.20 5.70 5.48 5.13 5.69 0.19", "O 151 (Ga3) 3.28 5.69 5.27 4.97 5.42 0.09", "Ga 49 (4 O) 3.51 -12.2 -9.7 -9.7 -10.4 0.93", "Ga 63 (4 O) 3.53 -30.9 26.6 26.6 27.5 0.76", "Ga 30 (4 O) 3.63 -18.0 -20.7 -20.6 -21.9 0.49", "Ga 69 (4 O) 3.66 18.7 16.7 16.8 17.4 0.43", "Ga 52 (4 O) 3.68 -13.2 -16.8 -16.7 -17.5 0.84", "O 92 (Ga3) 3.69 5.34 5.27 4.98 5.44 0.43", "Ga 26 (4 O, was 5 O) 3.72 -10.9 12.3 12.4 12.8 0.77", "O 148 (InGa2) 3.79 4.81 -4.97 -4.75 -5.07 0.93", "Ga 51 (4 O) 3.84 22.8 20.2 20.2 21.0 0.59", "O 177 (In2Ga2) 3.84 -2.10 -1.52 -1.40 -1.60 0.61", "O 133 (InGa2) 3.98 5.64 5.83 5.43 6.04 0.36"]}, "run_times": ["r²SCAN ground state, with core levels and field gradients, in VASP, 2 runs (180 atoms): 652 to 738 s each on 16 vCPUs (AMD EPYC).", "LAK ground state, with core levels and field gradients, in VASP (180 atoms): 869 s on 16 vCPUs (AMD EPYC).", "HSE06 ground state, with core levels and field gradients, in VASP (180 atoms): 3,185 s on 16 vCPUs (AMD EPYC)."]}